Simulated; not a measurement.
{"formula": "VCrC2", "space_group": "R-3m", "property": "electric field gradients and quadrupole couplings", "method": {"name": "r²SCAN", "program": "dft", "known_error": "In our tests on 74 crystals, none a known magnet or with a U, 83 quadrupole couplings lay typically 10% from the measured ones, but small ones can be far off, and in four salts with nearly degenerate d orbitals Fe's Mössbauer splittings were mostly 1.6 to 3 times too large."}, "notes": ["The gradients are for atoms at rest. Vzz is the tensor's principal value of largest size. A coupling is the size of eQVzz/h, for the isotope's tabulated quadrupole moment Q (Stone, IAEA, INDC(NDS)-0833, 2021).", "The gradients are those of the magnetic state, whose order, uneven filling of the orbitals or slight distortion can give a site a gradient or an asymmetry that the structure's symmetry forbids. Where it makes a site's atoms differ, the largest is given. An NQR line leaves out the hyperfine field of that order, which would split it.", "The remaining notes are on the crystal's structure and ground state.", "r²SCAN puts the magnetic metals Cr, Fe and Co too low in energy beside many of their compounds, so one that has been made can seem unstable, most of all where that element is among its competing phases.", "r²SCAN can give a metal moments that are too large, or that the real one lacks, and can choose the wrong order."], "caution": "Some of these results are doubtful; see the notes after them.", "values": {"sites": {"V": {"Vzz_1e21_V_per_m2": -0.53, "asymmetry": 0.58, "Vzz_axis": "at 26° to its shortest bond (to C)", "isotope": "51V", "quadrupole_coupling_size_MHz": 0.672, "highest_NQR_line_MHz": 0.139}, "Cr": {"Vzz_1e21_V_per_m2": -1.89, "asymmetry": 0.72, "isotope": "53Cr", "quadrupole_coupling_size_MHz": 6.85, "highest_NQR_line_MHz": 3.71}, "C": {"Vzz_1e21_V_per_m2": 0.12, "asymmetry": 0.29}}}, "structure": {"cell": {"a": 2.942, "c": 14.217}, "sites": [["V", "3a", 0, 0, 0], ["Cr", "3b", 0, 0, 0.5], ["C", "6c", 0, 0, 0.2504]], "relaxed_in": "r²SCAN", "starting_structure": "a calculated one from the Alexandria database"}, "ground_state": {"method": "r²SCAN", "program": "dft", "energy_above_hull_meV_per_atom": 93, "magnetic_order": "antiferromagnetic"}, "notes_on_the_results": {"notes": ["By Löwdin's projections, V's d orbitals hold 3.72 electrons, and dxy + dx²−y² − (dxz + dyz)/2 − dz² is 0.00, with z along the axis of Vzz. These counts move charge from anions to cations, so they compare only between sites with like neighbours, and to about 0.03 electron. A positive imbalance makes Vzz more positive, but uneven p orbitals, which aren't counted, often outweigh it.", "At Cr and C, a coarser mesh of k-points may change the gradient by up to a quarter, or by 0.04 × 10²¹ V/m² where it is small.", "The remaining notes are on the crystal's structure and ground state.", "In its magnetic order, a distortion strains the crystal by up to 1.0%, which is averaged out in the structure that is given."]}, "run_times": {"this_property": ["r²SCAN single point with electric field gradients, 2 runs (8 atoms, spin-polarised): 39 s (2,662 k-points) and 66 s (5,376 k-points) on 16 vCPUs (AMD EPYC).", "r²SCAN single point (8 atoms, 1,248 k-points, spin-polarised): 25 s on 16 vCPUs (AMD EPYC).", "Together these used 35 vCPU-minutes."]}}